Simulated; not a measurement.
{"formula": "LaY2Mg3Ir3", "space_group": "Amm2", "property": "plasma frequency and Fermi velocity", "method": {"name": "r²SCAN", "program": "The DFT code and BoltzTraP2 26.3.1", "known_error": "In our tests on 28 metals, its plasma frequencies missed the measured ones by 13% in the median and were mostly too high, most of all in the magnets Fe and FeSn, at 1.7 and 2.6 times the measured."}, "notes": ["BoltzTraP2 interpolated the bands from 480 irreducible k-points. The sums over the Fermi surface are at 300 K, without spin–orbit coupling. The plasma frequency is Drude's, unscreened. All electrons are taken to have one mean free path λ, which isn't calculated. Correlations that make electrons heavier are left out."], "values": {"plasma_frequency_eV": 2.91, "rms_fermi_velocity_1e5_m_per_s": 3.62, "resistivity_times_mean_free_path_1e-16_ohm_m2": 23.6, "lowest_plasma_frequency_eV": 2.76, "highest_plasma_frequency_eV": 3.14, "resistivity_times_mean_free_path_along_best_axis_1e-16_ohm_m2": 20.8, "resistivity_times_mean_free_path_along_worst_axis_1e-16_ohm_m2": 25.6}, "structure": {"cell": {"a": 4.11, "b": 12.611, "c": 7.329}, "sites": [["La", "2a", 0, 0, 0], ["Y", "4d", 0, 0.205, 0.3797], ["Mg", "2b", 0.5, 0, 0.3465], ["Mg", "4e", 0.5, 0.1228, 0.7011], ["Ir", "2a", 0, 0, 0.5776], ["Ir", "4e", 0.5, 0.1698, 0.082]], "relaxed_in": "r²SCAN", "starting_structure": "a calculated one from the Open Quantum Materials Database"}, "ground_state": {"method": "r²SCAN", "program": "dft", "energy_above_hull_meV_per_atom": 14, "magnetic_order": "none"}, "notes_on_the_results": {"notes": ["The plasma frequency is 3.14 eV along a, 2.81 along c and 2.76 along b, with a root mean square of 2.91. On their own k-mesh, these sums have 0.52 states per eV and atom at the Fermi level.", "The resistivity times λ is 20.8 × 10⁻¹⁶ Ω m² along a, 24.9 along c and 25.6 along b, with a harmonic mean of 23.6."]}, "run_times": {"this_property": ["r²SCAN single point with band energies (9 atoms, 224 k-points, bands at 81 k-points): 28 s on 4 vCPUs (AMD EPYC).", "r²SCAN single point with band energies, 4 runs (9 atoms, 224 k-points): from 12 s (bands at 195 k-points) to 24 s (bands at 480 k-points) on 16 vCPUs (AMD EPYC), summing to 76 s.", "BoltzTraP2, band interpolation and Boltzmann transport, 3 runs (9 atoms, 6 bands): from 4 s (81 irreducible k-points) to 6 s (480 irreducible k-points) on 4 vCPUs (AMD EPYC), summing to 14 s.", "Together these used 23 vCPU-minutes."]}}